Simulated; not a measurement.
{"property": "core-level binding energies and their shifts (XPS)", "surface": "bare monoclinic HfO₂(001)", "species": "AlMe2(OiPr) (isopropoxodimethylaluminium), after a reaction on the surface. It is split into C4H10AlO (bonded to the surface's Hf and O) and CH3 (bonded to the surface's Hf). Within the adsorbate 1 Al–C bond opened. Within the slab 1 Hf–O bond opened and 1 Hf–O bond formed.", "structure_from": "r²SCAN+rVV10 in our DFT code relaxed it, after a search with a learned potential. That search was for the whole adsorbate and met this product on the way, so other products may lie lower, and the barrier to it wasn't calculated. In that functional it lies at -4.70 eV from the clean slab and the free adsorbate.", "series": ["Core levels of the products of the adsorption of compounds of Al on bare monoclinic HfO₂(001), changing the ligands", "Core levels of the products of the adsorption of AlMe2(OiPr) on monoclinic HfO₂(001), changing how the surface is ended"], "slab": "The slab was cut from the bulk crystal, with 4 trilayers, of which the lowest is held. Its back is bare and relaxed. Here its cell has 65 O, 32 Hf, Al, 5 C and 13 H in all, on 1.06 nm², which makes 0.95 of the added species per nm². The clean face is metastable, as a rearranged form of a slab of 96 atoms lies about 0.4 eV lower in r²SCAN+rVV10.", "definition": "A binding energy is the energy that takes one electron out of that atom's core shell, with the other electrons relaxed and the nuclei held, as in the main line of an X-ray photoelectron spectrum (XPS). It counts from the clean face's vacuum level, with the substrate's own lines held where they are on the clean face, as spectra are aligned in practice. A measured spectrum counts from the sample's Fermi level, and so lies several eV lower, so it's the distances between the lines here, the substrate's included, that compare with one. A shift is this line less the other, so that a positive one is a higher binding energy. Its initial-state part is the change in the depth of the shell's Kohn–Sham level without a hole, and its final-state part is the rest, which is negative where the hole is better screened. Satellites, multiplets and vibrations are left out.", "method": "Plane-wave PAW DFT in VASP 6.6.1, in r²SCAN, HSE06 and PBEsol, all on that one structure, with a cutoff of 450 eV, real-space projectors, Gaussian smearing of 0.05 eV, the Γ point, and the Coulomb kernel cut off across the vacuum. The PAW files are O, Hf_sv_GW, Al_GW, C and H. Each energy is the difference of two self-consistent total energies, with and without the hole (ΔSCF). The hole is spherical and has no spin, and the rest of the core is frozen. The runs have no spin. The electron leaves the slab. Our own classical correction turns the thin slab, with a hole in every cell, into a thick solid with one hole. It treats the hole as a charge in a layered dielectric (after Komsa and Pasquarello, Phys. Rev. Lett. 110, 095505, 2013), whose permittivity is the slab's own answer to a field in r²SCAN. With a hole the bands' fillings are held, with few or no empty bands, so VASP's warnings of too few bands and of their order are expected. The energy is minimised until a step gains under 3 meV, or for at most 16 steps (twice, if those still gain over 30), in PBEsol from the ground state's orbitals, and then in each other functional from the last one's. That aims at the state which grows out of the ground state, though where the hole pulls an empty level down, electrons can drift into it. Charges are Bader's, from critic2, and count the hole's own. They're only a rough guide to a shift, since a hole makes its atom's basin swell, and the border between two atoms of one element moves easily. So a species' gain of Bader electrons overstates what the hole draws from the slab, most of all where its atom is bonded to the surface. A bond here is a distance within about 0.4 Å of the sum of two covalent radii. For H that is 0.3 Å, so a line's fragment may be named without an H that bridges to the surface.", "scale": "The calculation gives only differences, so each functional is made to match one measured line of each element, which no shift depends on: Al 2p3/2 at 72.7 eV from the Fermi level in aluminium (as given by Preobrajenski et al., 2021), with HSE06 made to match r²SCAN on AlCl3 gas instead; O 1s at 539.9 eV in H2O gas (as given by Ozaki et al., 2016); C 1s at 290.84 eV in CH4 gas (as given by Wang and Chong, 2025); Hf 4f7/2 at 14.2 eV from the Fermi level in hafnium (as given by the X-Ray Data Booklet), with HSE06 made to match r²SCAN on HfCl4 gas instead. ", "known_errors": "Our lab check was on OH, water and small molecules on oxides, half of them on TiO₂. r²SCAN missed 14 measured shifts between two lines of one element in one sample by 0.30 eV on average, or 11% of their mean size (HSE06 by 0.31 eV and PBEsol by 0.29 eV), and by 1.1 at most, and had the right sign in 14 of the 14 of 0.2 eV or more. It missed 4 distances between lines of unlike elements by 0.34 eV on average, or 0.16% (HSE06 by 0.26 eV and PBEsol by 0.53 eV), and by 0.5 at most. That met our own marks. It had no case like this one, with such a species on this sort of substrate, so these values' errors may be larger. A transition metal's own line in a compound is less sure: r²SCAN missed 6 measured shifts of Ti, Cr, Fe and Co between gases by 0.45 eV on average, or 18% (HSE06 by 0.30 eV). The scale of Al and Hf is set in a metallic crystal, and carries over to other materials less well. On such scales r²SCAN's binding energies of gases were off from measurements by -0.1 to +0.1 eV for Sn, -1.2 to -0.3 eV for Ti, -1.1 to -0.3 eV for Cr, +0.3 to +0.4 eV for Fe and +0.2 to +0.9 eV for Co (at most 0.3%), and no other element was tested. A distance between such a line and another element's has that error too, and shifts between like compounds should be surer. On the molecules by which we chose the PAW files, r²SCAN's shifts differed on average from those of all-electron PySCF, whose whole core relaxes, by 0.15 eV for Al (6%; 6 molecules; 0.09 eV in the final-state part alone), 0.03 eV for O (2%; 8 molecules; 0.05 eV in the final-state part alone), 0.05 eV for C (1%; 10 molecules; 0.03 eV in the final-state part alone) and 0.04 eV for Hf (2%; 3 molecules; 0.25 eV in the final-state part alone). In tests on a few insulators and semiconductors, a line moved by 0.03 eV on average and 0.16 at most with the holes twice as far apart, at the same coverage (21 holes, in PBEsol); by 0.03 eV on average and 0.10 at most with a thicker slab (9 holes, in PBEsol); by 0.01 eV on average and 0.08 at most with a finer k-mesh (15 holes, in PBEsol); by 0.03 eV on average and 0.13 at most with a cutoff of 600 eV and exact projectors (9 holes, in r²SCAN). Between our thin slabs of one compound, the distance of the substrate's own lines from each other varies by up to about 0.4 eV (0.7 in SrTiO₃). No shift of a surface species from a free molecule was checked against measurements, and such a one also has the error of the face's vacuum level. The lines are for this coverage, and include the field of the species in the other cells. In three PBEsol tests outside metals, a quarter of the coverage moved a line by 0.14 to 0.37 eV, or 14 to 27% of the species' change to the vacuum level. A line also depends on its structure: bonds 0.02 Å shorter moved one molecule's Hf 4f by 0.22 eV.", "substrate": {"about": "Its own lines are of a hole on one atom near the clean slab's middle, which is only 5 Å under its outermost atoms, moved by their initial-state shifts to the mean of that element's atoms there.", "binding_energy_eV": {"Hf 4f7/2": {"r²SCAN": 22.11, "HSE06": 22.1, "PBEsol": 21.76}, "O 1s": {"r²SCAN": 536.05, "HSE06": 536.04, "PBEsol": 536.18}}, "standard_deviation_of_those_atoms'_levels_in_r²SCAN_eV": {"Hf": 0.02, "O": 0.19}, "electronic_permittivity_in_the_slab's_middle_in_r²SCAN": 4.2, "change_of_the_vacuum_level_from_the_clean_face's_in_r²SCAN_eV": -0.58}, "lines": [{"line": "Al 2p3/2", "atom": "Al1", "which_is": "Al in C4H10AlO, bonded to O and C, and to 2 O of the surface", "atoms_like_it_with_itself": 1, "bond_lengths_ang": {"O": [1.81], "C": [1.95], "surface O": [1.79, 1.81]}, "height_over_the_clean_face's_outermost_heavy_atom_ang": 1.1, "binding_energy_eV": {"r²SCAN": 79.21, "HSE06": 79.18, "PBEsol": 79.08}, "shifts": [{"from": "free AlMe2(OiPr)'s Al bonded to O and 2 C", "eV": {"r²SCAN": -0.23, "HSE06": -0.25, "PBEsol": -0.29}, "initial-state_part_in_r²SCAN_eV": 1.01, "final-state_part_in_r²SCAN_eV": -1.24}], "in_r²SCAN": {"bader_charge_without_and_with_the_hole_e": [2.41, 2.72], "species'_gain_of_bader_electrons_with_the_hole": 0.29, "correction_for_the_hole's_images_already_included_eV": 3.3}}, {"line": "O 1s", "atom": "O2", "which_is": "O in C4H10AlO, bonded to C and Al, and to Hf of the surface", "atoms_like_it_with_itself": 1, "bond_lengths_ang": {"C": [1.49], "Al": [1.81], "surface Hf": [2.27]}, "height_over_the_clean_face's_outermost_heavy_atom_ang": 1.0, "binding_energy_eV": {"r²SCAN": 537.41, "HSE06": 537.42, "PBEsol": 537.51}, "shifts": [{"from": "the substrate's own line", "eV": {"r²SCAN": 1.36, "HSE06": 1.37, "PBEsol": 1.33}, "initial-state_part_in_r²SCAN_eV": 0.62, "final-state_part_in_r²SCAN_eV": 0.74}, {"from": "free AlMe2(OiPr)'s O bonded to C and Al", "eV": {"r²SCAN": 0.61, "HSE06": 0.67, "PBEsol": 0.59}, "initial-state_part_in_r²SCAN_eV": 2.05, "final-state_part_in_r²SCAN_eV": -1.44}], "in_r²SCAN": {"bader_charge_without_and_with_the_hole_e": [-1.35, -0.8], "species'_gain_of_bader_electrons_with_the_hole": 0.18, "correction_for_the_hole's_images_already_included_eV": 3.32}}, {"line": "C 1s", "atom": "C3", "which_is": "C in CH3, bonded to 3 H, and to 2 Hf of the surface", "atoms_like_it_with_itself": 1, "bond_lengths_ang": {"H": [1.09, 1.1, 1.1], "surface Hf": [2.36, 2.52]}, "height_over_the_clean_face's_outermost_heavy_atom_ang": 0.8, "binding_energy_eV": {"r²SCAN": 288.71, "HSE06": 288.78, "PBEsol": 288.82}, "shifts": [{"from": "free AlMe2(OiPr)'s C bonded to 3 H and Al", "eV": {"r²SCAN": -0.87, "HSE06": -0.83, "PBEsol": -0.86}, "initial-state_part_in_r²SCAN_eV": 0.8, "final-state_part_in_r²SCAN_eV": -1.67}], "in_r²SCAN": {"bader_charge_without_and_with_the_hole_e": [-0.64, -1.29], "species'_gain_of_bader_electrons_with_the_hole": 0.27, "correction_for_the_hole's_images_already_included_eV": 3.2}}, {"line": "C 1s", "atom": "C4", "which_is": "C in C4H10AlO, bonded to H, O and 2 C", "atoms_like_it_with_itself": 1, "bond_lengths_ang": {"H": [1.09], "O": [1.49], "C": [1.51, 1.52]}, "height_over_the_clean_face's_outermost_heavy_atom_ang": 2.0, "binding_energy_eV": {"r²SCAN": 291.95, "HSE06": 292.04, "PBEsol": 291.97}, "shifts": [{"from": "free AlMe2(OiPr)'s C bonded to H, O and 2 C", "eV": {"r²SCAN": 0.06, "HSE06": 0.1, "PBEsol": 0.03}, "initial-state_part_in_r²SCAN_eV": 1.21, "final-state_part_in_r²SCAN_eV": -1.15}], "in_r²SCAN": {"bader_charge_without_and_with_the_hole_e": [0.49, -0.62], "species'_gain_of_bader_electrons_with_the_hole": 0.14, "correction_for_the_hole's_images_already_included_eV": 3.44}}, {"line": "C 1s", "atom": "C5", "which_is": "C in C4H10AlO, bonded to 3 H and Al", "atoms_like_it_with_itself": 1, "bond_lengths_ang": {"H": [1.09, 1.09, 1.09], "Al": [1.95]}, "height_over_the_clean_face's_outermost_heavy_atom_ang": 2.9, "binding_energy_eV": {"r²SCAN": 288.99, "HSE06": 289.05, "PBEsol": 289.1}, "shifts": [{"from": "free AlMe2(OiPr)'s C bonded to 3 H and Al", "eV": {"r²SCAN": -0.59, "HSE06": -0.57, "PBEsol": -0.58}, "initial-state_part_in_r²SCAN_eV": 0.37, "final-state_part_in_r²SCAN_eV": -0.96}], "in_r²SCAN": {"bader_charge_without_and_with_the_hole_e": [-0.67, -1.34], "species'_gain_of_bader_electrons_with_the_hole": 0.13, "correction_for_the_hole's_images_already_included_eV": 3.58}}, {"line": "C 1s", "atom": "C6", "which_is": "C in C4H10AlO, bonded to 3 H and C", "atoms_like_it_with_itself": 2, "bond_lengths_ang": {"H": [1.09, 1.09, 1.09], "C": [1.51]}, "height_over_the_clean_face's_outermost_heavy_atom_ang": 3.1, "binding_energy_eV": {"r²SCAN": 290.28, "HSE06": 290.31, "PBEsol": 290.3}, "shifts": [{"from": "free AlMe2(OiPr)'s C bonded to 3 H and C", "eV": {"r²SCAN": -0.01, "HSE06": 0.01, "PBEsol": -0.03}, "initial-state_part_in_r²SCAN_eV": 1.0, "final-state_part_in_r²SCAN_eV": -1.01}], "in_r²SCAN": {"bader_charge_without_and_with_the_hole_e": [0.04, -1.11], "species'_gain_of_bader_electrons_with_the_hole": 0.14, "range_of_the_like_atoms'_initial-state_shifts_from_this_one_eV": [0.0, 0.11], "correction_for_the_hole's_images_already_included_eV": 3.6}}, {"line": "Hf 4f7/2", "atom": "Hf7", "which_is": "surface Hf bonded to 4 O, and to O and C of the species", "atoms_like_it_with_itself": 1, "bond_lengths_ang": {"O": [1.91, 2.05, 2.17, 2.23], "species O": [2.27], "species C": [2.36]}, "height_over_the_clean_face's_outermost_heavy_atom_ang": -0.7, "binding_energy_eV": {"r²SCAN": 22.15, "HSE06": 22.15, "PBEsol": 21.82}, "shifts": [{"from": "the substrate's own line", "eV": {"r²SCAN": 0.04, "HSE06": 0.04, "PBEsol": 0.06}, "initial-state_part_in_r²SCAN_eV": -0.05, "final-state_part_in_r²SCAN_eV": 0.09}], "in_r²SCAN": {"bader_charge_without_and_with_the_hole_e": [2.56, 2.66], "correction_for_the_hole's_images_already_included_eV": 3.05}}, {"line": "O 1s", "atom": "O8", "which_is": "surface O bonded to 2 Hf, and to Al of the species", "atoms_like_it_with_itself": 2, "bond_lengths_ang": {"Hf": [2.11, 2.19], "species Al": [1.81]}, "height_over_the_clean_face's_outermost_heavy_atom_ang": 0.1, "binding_energy_eV": {"r²SCAN": 536.11, "HSE06": 536.12, "PBEsol": 536.21}, "shifts": [{"from": "the substrate's own line", "eV": {"r²SCAN": 0.07, "HSE06": 0.07, "PBEsol": 0.03}, "initial-state_part_in_r²SCAN_eV": -0.25, "final-state_part_in_r²SCAN_eV": 0.32}], "in_r²SCAN": {"bader_charge_without_and_with_the_hole_e": [-1.46, -0.86], "range_of_the_like_atoms'_initial-state_shifts_from_this_one_eV": [0.0, 0.17], "correction_for_the_hole's_images_already_included_eV": 3.12}}, {"line": "Hf 4f7/2", "atom": "Hf9", "which_is": "surface Hf bonded to 6 O, and to C of the species", "atoms_like_it_with_itself": 1, "bond_lengths_ang": {"O": [2.04, 2.09, 2.1, 2.14, 2.21, 2.55], "species C": [2.52]}, "height_over_the_clean_face's_outermost_heavy_atom_ang": -1.1, "binding_energy_eV": {"r²SCAN": 22.0, "HSE06": 21.99, "PBEsol": 21.65}, "shifts": [{"from": "the substrate's own line", "eV": {"r²SCAN": -0.11, "HSE06": -0.12, "PBEsol": -0.1}, "initial-state_part_in_r²SCAN_eV": -0.14, "final-state_part_in_r²SCAN_eV": 0.03}], "in_r²SCAN": {"bader_charge_without_and_with_the_hole_e": [2.6, 2.7], "correction_for_the_hole's_images_already_included_eV": 2.99}}, {"line": "Hf 4f7/2", "atom": "Hf10", "which_is": "surface Hf bonded to 6 O", "atoms_like_it_with_itself": 1, "bond_lengths_ang": {"O": [1.98, 2.03, 2.04, 2.19, 2.26, 2.26]}, "height_over_the_clean_face's_outermost_heavy_atom_ang": -0.9, "binding_energy_eV": {"r²SCAN": 22.21, "HSE06": 22.21, "PBEsol": 21.85}, "shifts": [{"from": "the substrate's own line", "eV": {"r²SCAN": 0.09, "HSE06": 0.11, "PBEsol": 0.1}, "initial-state_part_in_r²SCAN_eV": -0.04, "final-state_part_in_r²SCAN_eV": 0.13}], "in_r²SCAN": {"bader_charge_without_and_with_the_hole_e": [2.61, 2.74], "correction_for_the_hole's_images_already_included_eV": 2.99}}], "agreement_of_the_functionals": {"shifts_whose_sign_they_agree_on": 6, "shifts_whose_sign_they_disagree_on": 0, "other_shifts_within_0.1_eV_of_zero_in_one_or_more": 5, "their_mean_span": "0.04 eV, or 11% of the shifts' mean size"}, "clean_face's_top_atoms'_binding_energies_in_r²SCAN_eV": ["O bonded to 2 Hf, 0.3 Å deep: 535.15", "Hf bonded to 5 O, 0.9 Å deep: 22.14", "Hf bonded to 6 O, 1.1 Å deep: 21.97", "O bonded to 3 Hf, 1.7 Å deep: 536.33", "O bonded to 4 Hf, 2.0 Å deep: 536.36", "O bonded to 4 Hf, 2.6 Å deep: 536.13"], "structure": {"about": "In Å, with z along the outward normal. The atoms with lines are numbered, and the rest of the species and the slab's nearest atoms follow.", "cell_ang": [[10.179, 0.0, 0.0], [0.0, 10.368, 0.0], [0.0, 0.0, 24.0]], "atoms": ["Al1 0.00 0.00 0.00", "O2 -1.72 0.55 -0.10", "C3 -3.75 -1.62 -0.29", "C4 -2.15 1.59 0.88", "C5 0.73 -0.50 1.74", "C6 -3.06 0.99 1.94", "Hf7 -3.14 0.08 -1.81", "O8 0.92 1.20 -1.00", "Hf9 -5.04 -2.67 -2.18", "Hf10 2.17 -0.26 -2.05", "H -2.80 -2.09 -0.03", "H -4.50 -2.32 0.10", "H -3.89 -0.77 0.38", "H 1.34 -1.41 1.63", "H -0.04 -0.73 2.48", "H 1.37 0.27 2.17", "C -0.97 2.30 1.53", "H -1.36 3.20 2.02", "H -0.23 2.64 0.80", "H -0.48 1.69 2.29", "H -2.70 2.32 0.29", "H -4.03 0.73 1.54", "H -2.60 0.12 2.40", "H -3.22 1.74 2.72", "O 0.36 -1.30 -1.18", "O -4.33 1.37 -1.04", "O 3.71 -1.38 -1.50", "O 3.37 1.23 -2.73", "O 1.68 -1.72 -3.39", "O -1.66 1.14 -2.75", "O -6.55 -3.98 -2.80", "O -4.14 -4.26 -1.17", "Hf -0.21 2.44 -2.28", "O -3.54 -1.54 -3.19", "O -5.82 -1.99 -4.13", "O -4.07 0.94 -3.65", "O 1.06 0.84 -3.68", "O -3.81 -4.27 -3.75", "O -1.34 3.78 -1.41", "O 1.40 3.52 -3.18", "Hf 0.27 -2.96 -2.33", "Hf -5.34 2.52 -2.29", "O -1.52 -3.83 -2.58", "Hf -2.49 1.96 -4.57", "Hf 2.58 1.98 -4.57", "Hf 0.40 -0.62 -4.99", "Hf -7.42 -3.14 -4.64", "Hf -2.80 -5.29 -2.09"]}, "run_times": ["the ground state of a slab in VASP, in PBEsol and then r²SCAN and then HSE06, with its answer to a field (116 atoms): 2,349 s on 16 vCPUs (Intel Xeon).", "a core hole of a slab in VASP, in PBEsol and then r²SCAN and then HSE06, 10 runs (116 atoms): 1,200 to 2,366 s each on 16 vCPUs (AMD EPYC, Intel Xeon)."]}